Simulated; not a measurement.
{"formula": "GaAlCl4", "space_group": "Pnna", "property": "Bader charges", "method": {"name": "r²SCAN+rVV10, with Bader's analysis of the density", "program": "our DFT code", "known_error": "In our tests on over 100 crystals, our DFT code's and VASP's mean charges of an element differed by 0.01 e in the median, and by about 0.3 e at most, in perchlorates, where our DFT code's match a calculation with all the electrons."}, "notes": ["A Bader charge is not an oxidation state: in a salt it's usually smaller, and in an alloy it also counts how the atoms share the space.", "Our own script averages the atoms' charges, and gives any maximum of the density on a bond between two like atoms of a non-metal or metalloid to those atoms.", "The remaining notes are on the crystal's structure and ground state.", "The gap of a halide in r²SCAN+rVV10 is typically 25 to 35% too narrow, by our tests."], "caution": "The crystal's structure or ground state is in some doubt; see the notes after the results.", "structure": {"cell": {"a": 7.114, "b": 9.4, "c": 9.388}, "sites": [["Ga", "4d", 0.1673, 0.25, 0.25], ["Al", "4c", 0.25, 0, 0.6826], ["Cl", "8e", 0.0093, 0.0443, 0.8138], ["Cl", "8e", 0.1686, 0.6786, 0.9466]], "relaxed_in": "r²SCAN+rVV10", "starting_structure": "a calculated one from the Alexandria database"}, "values": {"mean_charges_e": {"Ga": 0.79, "Al": 2.46, "Cl": -0.81}, "mean_basin_volumes_Å3": {"Ga": 23.3, "Al": 4.5, "Cl": 32.1}}, "ground_state": {"method": "r²SCAN+rVV10", "program": "our DFT code", "energy_above_hull_meV_per_atom": 30, "magnetic_order": "none"}, "notes_on_the_results": {"notes": ["The remaining notes are on the crystal's structure and ground state.", "The crystal's relaxation began in space group P2_1/c with 24 atoms in the primitive cell, and ended within 0.03 Å of the higher symmetry of space group Pnna.", "The crystal's strongest bonds, judged by their lengths, formed layers before its relaxation, and now form a three-dimensional network."]}, "run_times": {"this_property": ["Our DFT code, r²SCAN+rVV10 single point with Bader charges (24 atoms, 72 k-points): 20 s on 16 vCPUs (Intel Xeon)."]}}